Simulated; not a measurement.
{"formula": "NaZn2GaCl6", "space_group": "C2/c", "property": "Bader charges", "method": {"name": "r²SCAN+rVV10, with Bader's analysis of the density", "program": "our DFT code", "known_error": "In our tests on over 100 crystals, our DFT code's and VASP's mean charges of an element differed by 0.01 e in the median, and by about 0.3 e at most, in perchlorates, where our DFT code's match a calculation with all the electrons."}, "notes": ["A Bader charge is not an oxidation state: in a salt it's usually smaller, and in an alloy it also counts how the atoms share the space.", "Our own script averages the atoms' charges, and gives any maximum of the density on a bond between two like atoms of a non-metal or metalloid to those atoms.", "The remaining notes are on the crystal's structure and ground state.", "The gap of a halide in r²SCAN+rVV10 is typically 25 to 35% too narrow, by our tests."], "structure": {"cell": {"a": 12.845, "b": 12.348, "c": 6.537, "beta": 98.25}, "sites": [["Na", "4e", 0, 0.2183, 0.25], ["Zn", "8f", 0.1973, 0.089, 0.7916], ["Ga", "4e", 0, 0.5968, 0.25], ["Cl", "8f", 0.1219, 0.2318, 0.6246], ["Cl", "8f", 0.1278, 0.3951, 0.1622], ["Cl", "8f", 0.1407, 0.0674, 0.1111]], "relaxed_in": "r²SCAN+rVV10", "starting_structure": "a calculated one from the Alexandria database"}, "values": {"mean_charges_e": {"Na": 0.89, "Zn": 1.19, "Ga": 0.76, "Cl": -0.67}, "mean_basin_volumes_Å3": {"Na": 9.4, "Zn": 12.8, "Ga": 23.0, "Cl": 33.0}}, "ground_state": {"method": "r²SCAN+rVV10", "program": "our DFT code", "energy_above_hull_meV_per_atom": 74, "magnetic_order": "none"}, "run_times": {"this_property": ["Our DFT code, r²SCAN+rVV10 single point with Bader charges (20 atoms, 75 k-points): 12 s on 16 vCPUs (AMD EPYC)."]}}